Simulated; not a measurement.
{"formula": "FePd6In", "space_group": "P4/mmm", "property": "optical response and colour of a metal", "method": {"name": "r²SCAN", "program": "dft", "known_error": "In our tests on 21 metals, its reflectance near 633 nm missed the measured one by 4 percentage points in the median, but by 19 to 28 in copper, TiN and AuAl₂, and in an earlier test by 38 in VN."}, "notes": ["The spectrum is that of independent particles, without local fields or spin–orbit coupling. The free electrons' damping isn't calculated, but taken as 0.1 eV. The transitions between bands are smeared by 0.1 eV, and their lifetimes, which would smooth peaks and dips, are left out.", "A reflectance is a flat surface's at normal incidence, and the colour is that of its mirror reflection in daylight. They and ε are means over polarisations. The film is free-standing and has that mean ε, and the sunlight is AM1.5G. The sphere is far smaller than the wavelength, and a value for a range is a mean over photon energy.", "These are the figures of the magnetic order that is given, and can change much with that order. The plasma energy and colour can be far off if the moments are false.", "The lowest plasmon is taken as the first energy at which ε₁ rises through zero with an ε₂ under 2, or under 5 if that zero is sharp.", "The remaining notes are on the crystal's structure and ground state.", "r²SCAN puts the magnetic metals Cr, Fe and Co too low in energy beside many of their compounds, so one that has been made can seem unstable, most of all where that element is among its competing phases.", "r²SCAN can give a metal moments that are too large, or that the real one lacks, and can choose the wrong order."], "structure": {"cell": {"a": 3.943, "c": 7.812}, "sites": [["Fe", "1a", 0, 0, 0], ["Pd", "1c", 0.5, 0.5, 0], ["Pd", "1d", 0.5, 0.5, 0.5], ["Pd", "4i", 0, 0.5, 0.238], ["In", "1b", 0, 0, 0.5]], "relaxed_in": "r²SCAN", "starting_structure": "a calculated one from the Alexandria database"}, "values": {"unscreened_plasma_energy_of_free_electrons_eV": 4.72, "least_unscreened_plasma_energy_over_polarisations_eV": 4.53, "polarisation_of_plasmon_and_onset": "none, as they are those of the mean ε", "lowest_plasmon_eV": null, "interband_onset_eV": null, "reflectance_percent": {"450 nm": 64, "550 nm": 66, "633 nm": 66, "650 nm": 66}, "permittivity_at_633_nm": {"ε1": -10, "ε2": 26}, "interband_ε2": {"0.5 eV": 52, "0.75 eV": 61, "1 eV": 44, "1.25 eV": 38, "1.5 eV": 36, "2 eV": 25, "3 eV": 11, "5 eV": 5.2}, "plasmonic_quality_−ε1/ε2_at_633_nm": 0.39, "colour_CIELAB": {"L*": 85, "a*": -1, "b*": 1, "C*": 1}, "sunlight_absorbed_by_an_opaque_piece_percent": 33, "daylight_through_a_10_nm_film_percent": 18, "width_of_hyperbolic_range_eV": 0.0, "absorption_of_a_small_sphere_in_water_um2_per_um3": {"400 to 700 nm": 14, "700 to 1350 nm": 3.8}, "mean_interband_ε2_from_800_to_2500_nm": 46}, "ground_state": {"method": "r²SCAN", "program": "dft", "energy_above_hull_meV_per_atom": 17, "magnetic_order": "ferromagnetic"}, "notes_on_the_results": {"notes": ["The free electrons' plasma energy is 4.72 eV (4.8 across c and 4.5 along c). The mean ε₁ first rises through zero at 8.00 eV, but with an ε₂ of 2.8 that is too damped to count as a plasmon. With such a loss a zero counts only if its width is under a fifth of its energy, and this one's width is more than that energy. The mean ε has no plasmon up to 24 eV.", "The mean ε₂ of the transitions between bands is already over 1 at 0.3 eV, the lowest energy that is looked at, so no onset is given.", "The absorption of a small sphere of it in water has no strong, clear peak between 0.5 and 5 eV, but rises to 97 μm² per μm³ by 5 eV. The sphere's plasmon needs ε₁ near −3.5 and a small ε₂.", "From 7.64 eV to 7.79 eV, ε₁ is negative for one polarisation and positive for another, and that is the widest of several such stretches. But to count as hyperbolic it has to be larger in size than ε₂ in both, and no such range is 0.05 eV wide. Within that stretch it comes nearest at 7.72 eV, where ε is −0.09 + 2.9i across c and 0.01 + 3.0i along c."]}, "run_times": {"this_property": ["r²SCAN single point with independent-particle optics (8 atoms, 784 k-points, 196-point k-mesh for the optics, 145 bands, k·p interpolation between the k-points, spin-polarised): 4.3 min on 4 vCPUs (Intel Xeon)."]}}